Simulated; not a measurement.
{"formula": "Ag2Ga2TeSe3", "space_group": "C2", "property": "point defect", "of": {"defect": "Mg on Ga's site"}, "method": {"name": "HSE06 supercell at one k-point, with the atoms held where r²SCAN+rVV10 left them after a search in PBEsol, and corrected for its size", "program": "VASP 6.6.1, with our DFT code for the band gap and the permittivities, and pydefect 0.10.1 for the correction", "known_error": "Only two deep acceptors' levels were checked, which were 0.06 and 0.13 eV deeper than measured."}, "notes": ["Charges from +1 to −1 were calculated, in a supercell of 48 atoms whose images lie 11.1 Å apart. There, at one mean-value k-point, away from Γ, VASP relaxed six defect structures with PBEsol, and then, with r²SCAN+rVV10, the best at each charge that the defect held. A relaxation stops, often at its first step in the second functional, once it is predicted to gain under 4 meV more in the first or 8 meV in the second, and that gain is counted. One that runs out of steps may have up to 50 meV left. The size correction (after Kumagai and Oba) uses a static permittivity of 10.8 to 11.1 by axis.", "Only the nearest neighbours are listed, so longer bonds may be left out.", "The remaining notes are on the crystal's structure and ground state.", "r²SCAN+rVV10 puts Cu's and Ag's filled d levels too high, so such a compound's gap is typically 0.6 to 1.1 eV too narrow, and can close."], "caution": "Some of these results are doubtful; see the notes after them.", "values": {"host_band_gap_eV": 1.37, "stable_charges": [0, -1], "transition_levels": [{"charges": "0/-1", "above_valence_band_eV": null, "below_conduction_band_eV": null}]}, "structure": {"cell": {"a": 12.629, "b": 6.01, "c": 6.144, "beta": 117.71}, "sites": [["Ag", "4c", 0.1343, 0, 0.8754], ["Ga", "4c", 0.1276, 0.4748, 0.3867], ["Te", "2a", 0, 0.7146, 0], ["Se", "2b", 0, 0.2561, 0.5], ["Se", "4c", 0.251, 0.2306, 0.286]], "relaxed_in": "r²SCAN+rVV10", "starting_structure": "a calculated one from the Materials Project"}, "ground_state": {"method": "r²SCAN+rVV10", "program": "our DFT code", "energy_above_hull_meV_per_atom": 12, "magnetic_order": "none"}, "notes_on_the_results": {"notes": ["VASP then ran HSE06 on two of the defect's structures and on the perfect cell, with the atoms held. Those are the states that were stable in r²SCAN or might become so, and the hybrid hasn't tested any other charge. The valence-band top is the perfect cell's highest level, moved by r²SCAN's step from its k-point to the true top, and the gap of 1.4 eV is HSE06's by our DFT code. These values leave out spin–orbit coupling, which narrows the ground state's gap by 0.07 eV.", "A carrier is widely spread in the hybrid. In so small a cell its exchange with itself and the size correction then make its level too deep, so that isn't settled. In our tests such acceptors came out 0.15 to 0.35 eV deeper than measured.", "As the Fermi level rises through the gap, the defect's charge goes from 0 to −1. (0/−1) isn't settled, and came out 0.08 eV above the valence-band top and 1.29 eV below the conduction-band bottom. No positive state was found to be stable in the gap.", "Counting from the valence-band top, the study from r²SCAN+rVV10's energies, in the same gap, has (0/−1) shallow, about 0.037 eV from the valence-band top by a hydrogen-like model.", "At a charge of −1, it has 3 Se at 2.52 Å and 1 Te at 2.72 Å, where Ga had 3 Se at 2.42 Å and 1 Te at 2.60 Å. At a charge of 0, with one unpaired electron, it has 3 Se at 2.53 Å and 1 Te at 2.75 Å, where Ga had 3 Se at 2.42 Å and 1 Te at 2.60 Å.", "At a charge of 0 a carrier has a wide orbital, which in so small a cell gains up to 0.11 eV too much by exchange with itself, so it may be bound that much less."]}, "run_times": {"this_property": ["Our DFT code, r²SCAN single point, 2 runs (8 atoms): 11 s (48 k-points) and 19 s (200 k-points) on 4 vCPUs.", "Our DFT code, r²SCAN single point with band energies, 3 runs (8 atoms): from 8 s (120 k-points, bands at 5 k-points) to 81 s (120 k-points, bands at 194 k-points) on 4 vCPUs, summing to 1.7 min.", "Our DFT code, HSE06 single point with band energies (8 atoms, 75 k-points, bands at 2 k-points): 1.7 min on 16 vCPUs (AMD EPYC).", "Our DFT code, r²SCAN DFPT Γ-point phonons, permittivity and Born charges with their ground state (8 atoms, 120 k-points, 7×7×7 k-mesh for the density and further k-points of its own for the field's response): 2.9 min on 16 vCPUs (AMD EPYC).", "pydefect, finite-size charge corrections, 6 runs: 2 s each on 4 vCPUs, summing to 12 s.", "Its runs, timed or not, include those on the perfect crystal, and the semilocal search for the defect's structures."]}}